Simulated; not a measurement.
{"material": "amorphous Hf₃₁Si₂₅Al₂₂Y₂₂ oxide", "family": "amorphous high-κ oxides", "design": {"base": "Al", "second": "Hf", "second_percent": 31, "third": "Si", "third_percent": 25, "fourth": "Y", "fourth_percent": 22, "nitrogen": 0}, "nominal_atomic_percent": {"Al": 7.91, "Hf": 11.15, "O": 64.03, "Si": 8.99, "Y": 7.91}, "method": "One cell of this glass, which learned potentials quenched from the melt and DFT then relaxed. One cell's values scatter about the glass's. Springs kept the hot anions from pairing. So fast a quench leaves more disorder than a real glass has, and the composition may really crystallise or unmix. VASP then calculated the cells in r²SCAN+rVV10 at one k-point, without spin. A learned potential proposes how the ions follow a strain or a field, and directions in which it slides are pinned. That can leave one cell's modulus a fifth too high. The moduli are Voigt's averages, an upper bound. Neighbours are counted within 1.32 times the cation's usual distance to its three nearest anions, and their means are over the cations. The mean bond length averages each kind of bond's median. The formation energy is from the elements' crystals and molecules, with no correction. The electrons' responses are plain r²SCAN's. The spectrum is of independent electrons on a finer mesh, with the empty bands raised by HSE06's shift. Tauc's line is fitted where α is 30,000 to 200,000 per cm, and no gap is given where it ends well below the cells' lowest transitions. The index is at 633 nm, from ε∞ in a finite field, with that spectrum's dispersion.", "check_against_measurements": {"summary": "Against measurements on dense films and bulk glasses of oxides and oxynitrides, this method's mean error, and its root-mean-square error in a change, were: density 1% low and 5% (45 cases); Young's modulus 18% low and 21% (29 cases); index 1% high and 3% (34 cases); dielectric constant κ 3% low and 37% (76 cases); Tauc gap 13% low and 23% (31 cases, and 1 with no value). Over amorphous materials of all sorts, they were 1% high and 2% for 50 bond lengths, and 1% high and 13% for 53 coordination numbers. No formation energy or thermal conductivity was compared.", "properties": {"density": {"bar": "met", "least_change_taken_as_resolved": "12%"}, "Young's modulus": {"bar": "missed, with an error in a change of 21% (23% among films), against a bar of 11% and 64% for predicting no change", "least_change_taken_as_resolved": "26%"}, "refractive index": {"bar": "missed, with an error in a change of 4.1% among films, against a bar of 3.5% and 19% for predicting no change", "least_change_taken_as_resolved": "7%"}, "dielectric constant κ": {"bar": "missed, with an error in a change of 37% (45% among films), against a bar of 15% and 90% for predicting no change", "least_change_taken_as_resolved": "57%"}, "Tauc gap": {"bar": "missed, with an error in a change of 23%, against a bar of 9% and 39% for predicting no change", "least_change_taken_as_resolved": "26%"}, "mean bond length": {"bar": "missed, with an error in a change of 2.7% among films, against a bar of 2% and 22% for predicting no change", "least_change_taken_as_resolved": "4%"}, "mean coordination number": {"bar": "missed, with an error in a change of 13% (15% among films), against a bar of 10% and 69% for predicting no change", "least_change_taken_as_resolved": "17%"}}}, "atoms_in_the_cell": {"Al": 8, "Hf": 11, "O": 64, "Si": 9, "Y": 8}, "density_g_per_cm3": 5.679, "youngs_modulus_gpa": 115.13, "mean_coordination": 5.556, "mean_bond_length_angstrom": 2.033, "formation_energy_ev_per_atom": -3.47, "bulk_modulus_gpa": 95.585, "shear_modulus_gpa": 44.306, "failures": [], "structure_from_the_learned_potential": {"cubic_cell_side_angstrom": 10.707, "positions_angstrom": {"Al": [[9.784, 9.661, 8.909], [7.18, 5.069, 3.528], [3.557, 6.99, 1.723], [5.561, 3.078, 4.311], [3.334, 5.151, 4.421], [8.109, 3.262, 6.289], [1.341, 10.27, 5.01], [5.893, 1.649, 7.182]], "Hf": [[7.963, 7.82, 9.772], [5.229, 4.795, 7.346], [1.927, 5.361, 7.664], [6.283, 0.064, 10.084], [7.788, 4.199, 9.186], [1.004, 0.831, 0.49], [2.709, 8.044, 6.494], [0.781, 8.231, 0.674], [3.94, 2.404, 9.573], [6.61, 2.31, 1.644], [8.497, 10.589, 1.432]], "O": [[5.702, 1.487, 3.443], [0.721, 4.156, 4.007], [4.835, 5.456, 5.312], [8.686, 8.564, 7.93], [6.424, 10.297, 1.41], [5.901, 2.863, 8.56], [8.005, 6.864, 0.807], [5.92, 4.032, 2.755], [9.349, 7.814, 4.787], [1.245, 3.643, 6.628], [1.144, 1.329, 5.258], [1.305, 8.464, 5.125], [10.235, 5.557, 5.936], [5.035, 6.405, 0.885], [0.781, 4.616, 9.105], [10.692, 2.467, 10.266], [6.117, 8.663, 9.802], [6.289, 6.899, 6.777], [10.178, 8.142, 9.927], [4.076, 4.076, 0.209], [1.107, 4.512, 1.026], [8.43, 1.578, 2.527], [9.491, 0.215, 7.501], [9.41, 4.711, 0.135], [6.811, 0.183, 8.025], [2.236, 5.972, 5.521], [8.378, 6.07, 8.837], [3.085, 5.708, 2.81], [6.715, 6.68, 4.14], [10.212, 10.335, 4.393], [8.947, 3.033, 8.101], [8.003, 9.487, 3.16], [7.818, 9.818, 5.633], [3.487, 3.867, 8.008], [7.292, 3.786, 4.742], [2.693, 10.396, 3.723], [4.173, 8.642, 2.314], [0.428, 10.699, 9.403], [7.481, 1.578, 6.246], [10.455, 6.788, 1.721], [9.707, 2.996, 5.598], [1.734, 8.09, 2.601], [0.994, 1.83, 2.222], [2.337, 10.137, 6.558], [7.729, 1.43, 0.115], [4.526, 0.625, 6.632], [4.584, 8.161, 5.123], [2.599, 7.339, 0.218], [4.45, 0.415, 9.14], [2.257, 9.951, 1.011], [2.535, 1.386, 8.119], [3.609, 3.406, 4.152], [5.716, 5.494, 9.313], [5.228, 1.675, 0.385], [8.366, 9.865, 10.156], [5.214, 2.981, 6.098], [8.703, 5.134, 2.702], [3.66, 9.046, 8.119], [10.424, 10.01, 1.331], [7.285, 4.582, 7.159], [2.567, 2.013, 0.199], [6.76, 4.098, 0.379], [3.783, 6.351, 7.658], [1.392, 7.247, 7.747]], "Si": [[8.937, 9.331, 4.485], [5.395, 4.999, 0.174], [5.617, 6.938, 5.311], [7.996, 0.119, 6.909], [9.143, 5.874, 1.348], [0.217, 4.07, 10.515], [2.716, 9.397, 2.486], [0.152, 4.141, 5.508], [3.474, 10.664, 7.769]], "Y": [[0.501, 6.754, 4.025], [4.323, 7.511, 9.481], [8.521, 6.788, 6.71], [2.581, 3.43, 1.988], [0.154, 1.891, 8.067], [5.739, 9.939, 3.44], [2.961, 2.206, 5.979], [10.276, 1.875, 3.747]]}}, "structure_relaxed_by_dft": {"cubic_cell_side_angstrom": 10.681, "positions_angstrom": {"Al": [[9.778, 9.632, 8.877], [7.154, 5.061, 3.513], [3.596, 7.009, 1.754], [5.532, 3.097, 4.33], [3.308, 5.126, 4.423], [8.109, 3.25, 6.281], [1.219, 10.196, 5.05], [5.876, 1.632, 7.165]], "Hf": [[7.938, 7.787, 9.742], [5.218, 4.791, 7.348], [1.94, 5.334, 7.616], [6.269, 0.071, 10.051], [7.773, 4.135, 9.174], [0.98, 0.858, 0.482], [2.728, 8.031, 6.495], [0.78, 8.232, 0.682], [3.932, 2.434, 9.554], [6.569, 2.296, 1.66], [8.456, 10.551, 1.411]], "O": [[5.66, 1.483, 3.483], [0.766, 4.212, 3.953], [4.831, 5.408, 5.288], [8.673, 8.534, 7.898], [6.39, 10.289, 1.419], [5.904, 2.847, 8.551], [7.986, 6.851, 0.813], [5.884, 4.023, 2.757], [9.298, 7.728, 4.769], [1.394, 3.587, 6.502], [0.946, 1.266, 5.38], [1.251, 8.421, 5.187], [10.349, 5.547, 6.01], [5.054, 6.411, 0.923], [0.667, 4.513, 8.93], [10.649, 2.443, 10.224], [6.086, 8.652, 9.788], [6.315, 6.858, 6.738], [10.127, 8.121, 9.924], [4.109, 4.063, 0.271], [1.166, 4.561, 0.872], [8.372, 1.545, 2.546], [9.488, 0.193, 7.449], [9.387, 4.686, 0.13], [6.814, 0.177, 8.002], [2.26, 5.987, 5.531], [8.358, 6.031, 8.838], [3.041, 5.762, 2.839], [6.653, 6.68, 4.071], [10.149, 10.25, 4.336], [8.928, 2.984, 8.052], [7.974, 9.398, 3.111], [7.773, 9.781, 5.583], [3.49, 3.987, 8.179], [7.25, 3.791, 4.752], [2.576, 10.463, 3.773], [4.107, 8.664, 2.409], [0.472, 10.657, 9.356], [7.469, 1.568, 6.211], [10.44, 6.764, 1.714], [9.702, 3.062, 5.552], [1.62, 8.182, 2.644], [0.955, 1.87, 2.228], [2.367, 10.146, 6.501], [7.712, 1.441, 0.124], [4.585, 0.545, 6.558], [4.552, 8.124, 5.151], [2.624, 7.372, 0.276], [4.475, 0.459, 9.074], [2.263, 9.988, 1.04], [2.599, 1.438, 8.015], [3.579, 3.387, 4.114], [5.728, 5.487, 9.318], [5.206, 1.659, 0.389], [8.338, 9.852, 10.118], [5.137, 2.964, 6.117], [8.685, 5.094, 2.697], [3.634, 9.048, 8.125], [10.391, 10.005, 1.315], [7.273, 4.553, 7.16], [2.551, 2.019, 0.189], [6.774, 4.079, 0.404], [3.816, 6.378, 7.594], [1.45, 7.234, 7.808]], "Si": [[8.882, 9.24, 4.448], [5.417, 4.999, 0.213], [5.602, 6.903, 5.292], [7.983, 0.1, 6.874], [9.127, 5.849, 1.345], [0.207, 4.055, 10.409], [2.653, 9.445, 2.535], [0.238, 4.138, 5.473], [3.504, 10.653, 7.728]], "Y": [[0.522, 6.731, 4.007], [4.301, 7.491, 9.46], [8.551, 6.715, 6.726], [2.542, 3.466, 1.96], [0.215, 1.887, 7.96], [5.76, 9.905, 3.456], [2.945, 1.941, 5.727], [10.19, 1.848, 3.74]]}}, "run_times": ["melt and quench on the learned potential PET-MAD-S 1.6 (with VASP's single points, to correct its pressure), 6 runs (100 to 103 atoms): 5,615 to 7,184 s each on 4 vCPUs (AMD EPYC).", "r²SCAN+rVV10 relaxation in VASP, 6 runs (100 to 103 atoms): 289 to 721 s each on 16 vCPUs (AMD EPYC, Intel Xeon).", "r²SCAN response to a field in VASP, 4 runs (100 atoms): 1,105 to 2,549 s each on 16 vCPUs (AMD EPYC).", "r²SCAN+rVV10 force constants in VASP, 4 runs (100 atoms): 562 to 867 s each on 16 vCPUs (AMD EPYC).", "r²SCAN+rVV10 elastic constants in VASP, 6 runs (100 to 103 atoms): 742 to 1,368 s each on 16 vCPUs (AMD EPYC, Intel Xeon).", "HSE06 levels in VASP, 4 runs (100 atoms): 166 to 385 s each on 16 vCPUs (AMD EPYC).", "r²SCAN optical spectrum in VASP, 4 runs (100 atoms): 705 to 793 s each on 16 vCPUs (AMD EPYC)."]}